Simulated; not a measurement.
{"formula": "NiPd2Sb4", "space_group": "C2/m", "property": "Mössbauer parameters", "of": {"nucleus": "121Sb"}, "method": {"name": "r²SCAN", "program": "dft", "known_error": "In our tests its isomer shifts missed 16 measured ones by 0.5 mm/s on average, and its quadrupole couplings missed 83 measured ones of various elements, three of them Sb's, by 10% in the median."}, "notes": ["The parameters are for atoms at rest. Velocities are for the γ ray of 37.13 keV. The coupling is eQVzz, for the ground level's tabulated quadrupole moment Q of −543 mb (Stone, IAEA, INDC(NDS)-0833, 2021). A site's number counts its element's sites in the structure's order.", "The isomer shift is against InSb, from the density at the nucleus by a straight line that is fitted to the measured shifts of 16 sites. In our tests that line put InSb itself at +0.47 mm/s, and not at zero. How well it ranks similar crystals hasn't been tested.", "Spin–orbit coupling is left out, which can move the gradients at and beside Sb. In our tests it moved some heavy elements' by next to nothing, and Bi's in Bi₂Se₃ by over half."], "structure": {"cell": {"a": 12.537, "b": 3.992, "c": 6.849, "beta": 121.43}, "sites": [["Ni", "2a", 0, 0, 0], ["Pd", "4i", 0.2612, 0, 0.2774], ["Sb", "4i", 0.1056, 0, 0.4434], ["Sb", "4i", 0.379, 0, 0.0371]], "relaxed_in": "r²SCAN", "starting_structure": "a calculated one from the Alexandria database"}, "values": {"sites": {"Sb1": {"isomer_shift_mm_per_s": -0.98, "quadrupole_coupling_mm_per_s": -2.31, "Vzz_1e21_V_per_m2": 5.26, "asymmetry": 0.17, "Vzz_axis": "at 89° to its shortest bond (to Ni)"}, "Sb2": {"isomer_shift_mm_per_s": -0.95, "quadrupole_coupling_mm_per_s": -4.86, "Vzz_1e21_V_per_m2": 11.1, "asymmetry": 0.01, "Vzz_axis": "at 70° to its shortest bond (to Ni)"}}, "mean_isomer_shift_mm_per_s": -0.96}, "ground_state": {"method": "r²SCAN", "program": "dft", "energy_above_hull_meV_per_atom": 35, "magnetic_order": "none"}, "notes_on_the_results": {"notes": ["By Löwdin's projections, Sb1's valence shell holds 1.73 s and 3.29 p electrons, of which the p orbital along the axis of Vzz holds 1.05 electrons, and the two across it 1.12 each on average; Sb2's valence shell holds 1.74 s and 3.33 p electrons, of which the p orbital along the axis of Vzz holds 1.05 electrons, and the two across it 1.14 each on average. These counts move charge from anions to cations, so they compare only between sites with like neighbours, and to about 0.03 electron. In our tests an imbalance of under 0.2 electron followed the gradient poorly. In a few test crystals an s electron was worth about −19 mm/s of shift, and a p electron +1."]}, "run_times": {"this_property": ["r²SCAN single point with electric field gradients, 2 runs (7 atoms): 18 s (1,296 k-points) and 33 s (2,700 k-points) on 16 vCPUs (AMD EPYC).", "r²SCAN single point (7 atoms, 648 k-points): 19 s on 16 vCPUs (AMD EPYC).", "Together these used 19 vCPU-minutes."]}}